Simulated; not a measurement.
{"formula": "Mg7Sn2Bi2", "space_group": "Cmmm", "property": "dielectric response", "method": {"name": "r²SCAN perturbation theory, at 0 K", "program": "dft", "known_error": "In our tests against measurements, in r²SCAN, electronic permittivities were typically 5% off (81 crystals)."}, "notes": ["The remaining notes are on the crystal's structure and ground state.", "Without spin–orbit coupling, the gap in r²SCAN of a compound of Pb, Bi or Po can be far wider than the real one, as it is in PbTe and Bi₂Te₃."], "caution": "Some of these results are doubtful; see the notes after them.", "structure": {"cell": {"a": 9.383, "b": 9.742, "c": 6.851}, "sites": [["Mg", "2a", 0, 0, 0], ["Mg", "4l", 0, 0.5, 0.2725], ["Mg", "8m", 0.25, 0.25, 0.2442], ["Sn", "4i", 0, 0.2777, 0], ["Bi", "4h", 0.2241, 0, 0.5]], "relaxed_in": "r²SCAN", "starting_structure": "a calculated one from the Alexandria database"}, "values": {"static_permittivity": null, "electronic_permittivity": null, "ionic_permittivity": null, "refractive_index": null, "principal_refractive_indices": null, "birefringence": null, "reflectance_below_the_gap": null, "electronic_polarisability_Å3_per_formula_unit": null, "static_permittivity_tensor": null, "electronic_permittivity_tensor": null, "born_charges_e": null, "infrared_active_frequencies_cm-1": null, "permittivity_that_each_adds": null, "other_optical_frequencies_cm-1": null, "highest_polar_longitudinal_frequency_cm-1": null}, "ground_state": {"method": "r²SCAN", "program": "dft", "energy_above_hull_meV_per_atom": 63, "magnetic_order": "none"}, "notes_on_the_results": {"notes": ["The numbers that follow are only as calculated, and are too unsure to count as results. In r²SCAN the gap is only 0.09 eV, under our limit of 0.1 eV, below which the response to a field may not be converged.", "Electronic permittivity ε∞, with the ions held: 17.96 along a, 14.24 along b and 15.21 along c, with a mean of 15.80. Well below the gap and above the vibrations, the mean gives a refractive index of 3.975, and the birefringence is 0.465. The least direct gap is only 0.13 eV in r²SCAN, whose gaps are usually too narrow, and spin–orbit coupling is left out, so the electronic permittivity and the figures that follow from it may be far off.", "Born charges in e, as means over directions: Mg1 +2.29 (principal values +1.70, +2.53 and +2.64), Mg2 +1.43 (principal values +1.03, +1.50 and +1.75), Mg3 +2.02 (principal values +1.63, +2.00 and +2.44), Sn −3.51 (principal values −4.13, −3.48 and −2.93), Bi −3.11 (principal values −4.16, −3.55 and −1.63).", "The static permittivity is too unsure to count as a result. A vibration at Γ is imaginary, at 92i cm⁻¹, so in r²SCAN the crystal would distort, unless zero-point motion or heat holds it. The ions' response holds only at a minimum. Moving the atoms along the vibration at 92i cm⁻¹ would lower the space group to Cmm2. From the electrons and the real vibrations alone, the static permittivity would be 33.9 along a, 21.1 along b and 20.8 along c, with a mean of 25.3. That leaves out a polar vibration that came out imaginary or at zero, so a real crystal's value may be far higher for a field along that vibration's dipole.", "Optical vibrations at Γ, without the longitudinal shift, run from 92i to 347 cm⁻¹, and number 30. The lowest optical vibration's kinetic energy is 97% Mg, and the highest one's 92% Mg. With the field that a long polar wave brings, the highest frequency in any direction is 353 cm⁻¹.", "By site, the lowest vibration's kinetic energy is 97% Mg1.", "Spin–orbit coupling closes the gap in r²SCAN, so these values, which leave it out, may be far off."]}, "run_times": {"this_property": ["r²SCAN DFPT Γ-point phonons, permittivity and Born charges with their ground state (11 atoms, 128 k-points, 768-point k-mesh for the field's response in a reduced basis): 25 min on 16 vCPUs (Intel Xeon)."]}}